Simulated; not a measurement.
{"formula": "La3IrIn3Sn2", "space_group": "P-62m", "property": "Mössbauer parameters", "of": {"nucleus": "119Sn"}, "method": {"name": "r²SCAN", "program": "dft", "known_error": "In our tests its isomer shifts missed 27 measured ones by 0.12 mm/s on average, and its splittings were typically a quarter off, and too large for tin(II)."}, "notes": ["The parameters are for atoms at rest. Velocities are for the γ ray of 23.87 keV. The splitting has the sign of eQVzz, for the excited level's tabulated quadrupole moment Q of −132 mb (Stone, IAEA, INDC(NDS)-0833, 2021).", "The isomer shift is against CaSnO₃ or SnO₂, from the density at the nucleus by a straight line that is fitted to the measured shifts of 27 sites. How well it ranks similar crystals hasn't been tested.", "Spin–orbit coupling is left out, which can move the gradients at and beside Ir, In and Sn. In our tests it moved some heavy elements' by next to nothing, and Bi's in Bi₂Se₃ by over half."], "values": {"sites": {"Sn": {"isomer_shift_mm_per_s": 1.92, "quadrupole_splitting_mm_per_s": 1.65, "Vzz_1e21_V_per_m2": -19.9, "asymmetry": 0, "Vzz_axis": "along c"}}}, "structure": {"cell": {"a": 7.777, "c": 4.609}, "sites": [["La", "3f", 0.389, 0, 0], ["Ir", "1a", 0, 0, 0], ["In", "3g", 0.7718, 0, 0.5], ["Sn", "2d", "1/3", "2/3", 0.5]], "relaxed_in": "r²SCAN", "starting_structure": "a guess, made by putting other elements into another crystal's structure, and relaxing or resizing it with learned potentials"}, "ground_state": {"method": "r²SCAN", "program": "dft", "energy_above_hull_meV_per_atom": 0, "magnetic_order": "none"}, "notes_on_the_results": {"notes": ["By Löwdin's projections, Sn's valence shell holds 1.30 s and 2.95 p electrons, of which the p orbital along the axis of Vzz holds 1.13 electrons, and the two across it 0.91 each on average. These counts move charge from anions to cations, so they compare only between sites with like neighbours, and to about 0.03 electron. In our tests such counts followed large changes of a gradient, but not always those of about 10%. In a few test crystals an s electron was worth about +3.6 mm/s of shift, and a p electron −0.4."]}, "run_times": {"this_property": ["r²SCAN single point with electric field gradients (9 atoms, 2,178 k-points): 38 s on 16 vCPUs (AMD EPYC).", "r²SCAN single point with electric field gradients (9 atoms, 896 k-points): 50 s on 4 vCPUs (AMD EPYC).", "r²SCAN single point (9 atoms, 539 k-points): 50 s on 4 vCPUs (AMD EPYC).", "Together these used 17 vCPU-minutes."]}}